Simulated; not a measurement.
{"formula": "OsSi", "space_group": "P2_13", "property": "an insulator's quasiparticle gap, as photoemission measures it", "method": {"name": "G₀W₀, starting from the crystal as relaxed in r²SCAN", "program": "dft", "settings": {"start": "r²SCAN"}, "as_run": ["G₀W₀ from r²SCAN, by the DFT code, on the structure that r²SCAN relaxed in the DFT code, with the screening's full dependence on frequency and without spin–orbit coupling or phonons."], "by_quantity": ["band gap, least direct gap: G₀W₀ from r²SCAN"], "in_general": "One step of many-body perturbation theory corrects a starting functional's band edges for screened exchange and correlation. Excitons, phonons and spin–orbit coupling, which usually lower absorption edges, are left out. Started from r²SCAN it averaged 0.1 eV above 24 simple solids' measured gaps, and started from HSE06 0.3, scattering by 0.2. From r²SCAN, shallow filled d levels left gaps too narrow, by 1.4 eV in CuCl and 0.5 in ZnO, probably partly because our basis is incomplete. The DFT code calculates the quasiparticle levels. Our own scripts extrapolate them in plane waves and k-points, interpolate the corrections onto the crystal's denser bands, and for heavy atoms may estimate spin–orbit coupling from its effect in r²SCAN."}, "notes": ["G₀W₀ from r²SCAN, by the DFT code, on the structure that r²SCAN relaxed in the DFT code, with the screening's full dependence on frequency and without spin–orbit coupling or phonons."], "caution": "Some of these results are doubtful; see the notes after them.", "values": {"band_gap_by_G₀W₀_from_r²SCAN_in_eV": 0.79, "least_direct_gap_by_G₀W₀_from_r²SCAN_in_eV": 0.84, "excess_of_the_least_direct_gap_over_the_band_gap_by_G₀W₀_from_r²SCAN_in_eV": 0.06}, "structure": {"cell": {"a": 4.758}, "sites": [["Os", "4a", 0.1264, 0.1264, 0.1264], ["Si", "4a", 0.4145, 0.4145, 0.4145]], "relaxed_in": "r²SCAN", "starting_structure": "a measured one from the Crystallography Open Database"}, "notes_on_the_results": {"notes": ["Band gap by G₀W₀: 0.79 eV, indirect, from a point near k = (0.29, 0, 0) to a point near k = (0.4, 0.04, 0). At their nearest, the two edges' k-points lie 0.15 Å⁻¹ apart. The least direct gap is 0.84 eV, at a point near k = (0.35, 0, 0). Other k-points, in another valley or along a flat band, lie so near an edge in energy that whether the gap is direct is too close to tell. Taken at face value, the conduction band is 0.04 eV higher at a point near k = (0.31, 0.06, 0.19) than at a point near k = (0.4, 0.04, 0). Here k is in the reciprocal axes of the conventional cell.", "In r²SCAN, G₀W₀'s two edge states lie 0.61 eV apart. With bare exact exchange in place of r²SCAN's exchange and correlation they would lie 5.5 eV apart, so screening takes back 4.7 eV. The quasiparticles' weights Z are 0.78 at the top and 0.76 at the bottom.", "Convergence: 128 k-points, with the screening and the empty bands cut off at 100 eV, give an unconverged 0.95 eV. Extrapolating the mesh, from 64 and 128 points, changes that by 0.00 eV. Extrapolating the basis, by runs with harder PAW files and cutoffs of up to 400 eV on a coarser mesh, and by a remainder that is fitted to higher cutoffs in small cells, changes it by −0.17 eV. An edge lies between the mesh's points, where the correction is interpolated. The numerical error is about ±0.07 eV, mostly from the basis.", "Spin–orbit coupling narrows r²SCAN's gap by 0.32 eV, and with its effect on each edge G₀W₀ would give about 0.47 eV."], "on_the_method": {"caveats": ["An edge lies between the mesh's points, where the correction is interpolated. The numerical error is about ±0.07 eV, mostly from the basis."], "uncertainty_of_the_calculation": {"band gap": "0.07 eV"}}}, "run_times": {"this_calculation": ["G₀W₀@r²SCAN quasiparticle energies with their ground state, 6 runs (8 atoms): from 14 s (4 k-points, 285 bands, 100 eV screening cutoff) to 5.4 min (4 k-points, 1,996 bands, 400 eV screening cutoff) on 4 vCPUs, summing to 17 min.", "r²SCAN+SOC single point with band energies (8 atoms, 128 k-points, with a search for the band edges over many further k-points): 32 s on 16 vCPUs (AMD EPYC).", "r²SCAN single point with band energies (8 atoms, 250 k-points, bands at 3 k-points): 7 s on 4 vCPUs (Intel Xeon).", "Together these used 76 vCPU-minutes."]}}